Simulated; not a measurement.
{"about": "The threshold displacement energy is the least kinetic energy that one atom of a crystal has to be given for a defect to be left behind. It decides which ions and electrons damage the crystal in plasma etching, ion implantation and electron microscopy, and it depends strongly on the direction of the kick.", "case": "P, bonded to 4 Ga, in GaP (zinc blende structure), kicked in one direction (random direction 1, along [−0.2 −1 −0.57], 29° from pointing at a bonded neighbour)", "series": ["Displacing P, bonded to 4 Ga, in GaP (zinc blende structure), as the kick's direction (indexed in cubic axes) changes", "Displacing an atom X, bonded to 4 A, in crystals AX of the zinc blende structure, with the kick's direction fixed (random direction 1, along [−0.2 −1 −0.57], 29° from pointing at a bonded neighbour), as the crystal changes"], "method": "Born–Oppenheimer molecular dynamics in r²SCAN, in VASP (plane waves to 300 eV, the PAW files Ga, P, one mean-value k-point, no spin, and Gaussian smearing of 0.1 eV), in a cell of 144 atoms at the lattice constants of r²SCAN. One atom of the relaxed crystal is given the kick, and our own velocity Verlet integrator moves the atoms on VASP's forces. Friction on the half of the atoms that lie farthest from the kick stands in for the rest of the crystal. A trajectory ends once every atom is back on a site of its own element, though not necessarily its first one, or once the damage has stopped changing. What is left is then relaxed, and counts as damage if an atom is still out of place and the cell lies over 0.5 eV above the perfect one. The kick is raised in strides of 20%, or more while no atom gets far, and the first stride that leaves damage is halved. Where an atom first went over 1.8 bonds and came back, at under two thirds of the threshold, the kicks 9.5% on either side are tried too.", "limits": "The nuclei are classical and start at rest, with no thermal or zero-point motion, which would blur the threshold. The electrons stay in their lowest state without spin, so excited states and doping play no part. The cell as a whole is neutral, though a vacancy and an interstitial in it can take opposite charges. Damage counts as lasting if it's still there at the end, however small the barrier to its healing, so much of it may not survive at room temperature. A stronger kick doesn't always leave more damage, and a narrow window of damage can be missed between the kicks that were tried, or below them.", "tests_of_the_method": "The cell's size, the friction and the rules for ending a trajectory were tested without DFT, on 180 thresholds in eight classical models of Si, diamond, SiC, GaN, CdTe, quartz and MgO, against longer runs in cells of about 4,000 atoms with no friction, and with the damage relaxed in both. Of the thresholds for any damage, 60% were the same and 86% within 20%, but 8% differed by over a factor of 1.5, and those for a vacancy and an interstitial did about as well. In the same models a search in steps of 9.5% found a lower window of damage in a tenth of the cases, a median 30% lower. The PAW files' errors at short range are from two free atoms' energy in r²SCAN, in VASP at 400 eV, less that with all electrons, in PySCF. Of 24 relaxed vacancy–interstitial pairs that were drawn at random (in Al2O3, AlN, GaAs, Ge, MgO, Si3N4, SiC, SiGe, SiO2), and run for 0.5 ps at about 250 K, 24 lasted. ", "lab_check": "In tetrahedral semiconductors this method passed its check against measurements. It sets r²SCAN's least threshold for a vacancy and an interstitial, over 10 to 16 directions, against one study's least threshold for each atom, as measured by irradiation with electrons: Si in Si, 10.4 against 12.9 eV (−19%, Loferski and Rappaport, Phys. Rev. 111, 432 (1958)); Ge in Ge, 9.52 against 14.5 eV (−34%, Loferski and Rappaport, Phys. Rev. 111, 432 (1958)); C in diamond, 31.1 against 35 eV (−11%, Phys. Rev. B 14, 3690 (1976)); C in SiC (3C), 18 against 21 eV (−14%, Limoge, C. R. Physique 9, 370 (2008)); As in GaAs, 10.4 against 10 eV (+4%, Barry et al., IEEE Trans. Nucl. Sci. 37, 1726 (1990)); P in InP, 10.4 against 8 eV (+30%, Massarani and Bourgoin, Phys. Rev. B 34, 2470 (1986)); Ga in GaN, 23.7 against 19 eV (+25%, IEEE Trans. Nucl. Sci. (2002)). The median error is 19%, against a pass mark of 25%. Of the 13 pairs whose measured values differ by a factor of 1.5 or more, 11 are in the right order, against a mark of 80%, and the error in their log ratios is 32% of those ratios' size, against a mark of 50%. Our rule for an empty site was changed after InP's first results had been seen. That is 7 of the 14 atoms that were planned, and the rest were left out for their cost and their little use in chips. Indium in InP wasn't among them, as its two measurements disagree (3 to 4 eV, and 6.7), but our 10.4 eV is at least 55% over both, and with 6.7 the pairs' order would just miss its mark. Our damage may be among any element and has to last only a picosecond or less, whereas a measurement is put down to one element, and sees only defects that last far longer.", "crystal_in_r²SCAN": {"name": "GaP (zinc blende structure)", "axes_in_which_directions_are_indexed_Å": {"a": [5.467, 0.0, 0.0], "b": [0.0, 5.467, 0.0], "c": [0.0, 0.0, 5.467]}, "volume_per_atom_Å³": 20.42, "masses_Da": {"Ga": 69.72, "P": 30.97}, "shortest_distance_between_the_supercell's_images_Å": 15.9, "the_struck_atom's_bonds_Å": {"Ga": [2.37, 2.37, 2.37, 2.37]}, "the_struck_atom's_Bader_charge": -0.8, "mean_Bader_charges": {"Ga": 0.8, "P": -0.8}}, "direction": {"name": "random direction 1, along [−0.2 −1 −0.57], 29° from pointing at a bonded neighbour", "unit_vector": [-0.171, -0.856, -0.489], "atoms_near_its_line": [{"element": "Ga", "ahead_Å": 0.27, "aside_Å": 2.35}, {"element": "Ga", "ahead_Å": 2.07, "aside_Å": 1.15}, {"element": "P", "ahead_Å": 3.67, "aside_Å": 1.2}, {"element": "Ga", "ahead_Å": 3.94, "aside_Å": 2.24}]}, "threshold_displacement_energy_in_r²SCAN": {"for_any_lasting_damage": {"eV": 19.7, "between_eV": [18.8, 20.6]}, "for_a_vacancy_and_an_interstitial": {"eV": 41.0, "between_eV": [39.1, 42.8]}, "about": "Each is the middle of the two kicks that it lies between. The second needs an empty site: one that is left over when as many sites as possible are each given an atom of their own, within 0.8 of their shortest bond, or 0.65 for an atom of another element that has a nearer site. The second is usually sought up to three times the first, or 153 eV. The first also counts switched bonds and swapped atoms, if they cost over 0.5 eV. Either counts damage among any of the crystal's elements, and not only the struck one."}, "kicks_tried_in_r²SCAN": [{"kick_eV": 6.91, "outcome": "no damage: the crystal healed", "farthest_move_of_the_struck_atom_Å": 1.09, "most_kinetic_energy_of_another_atom_eV": 2.0, "fs": 211, "steps": 57, "drift_in_energy_as_percent_of_the_kick": 0.2}, {"kick_eV": 9.95, "outcome": "no damage: the crystal healed", "farthest_move_of_the_struck_atom_Å": 1.69, "most_kinetic_energy_of_another_atom_eV": 2.9, "fs": 317, "steps": 83, "drift_in_energy_as_percent_of_the_kick": 0.8}, {"kick_eV": 11.9, "outcome": "no damage: the crystal healed", "farthest_move_of_the_struck_atom_Å": 2.15, "most_kinetic_energy_of_another_atom_eV": 3.4, "fs": 395, "steps": 110, "drift_in_energy_as_percent_of_the_kick": 0.5}, {"kick_eV": 14.3, "outcome": "no damage: the crystal healed", "farthest_move_of_the_struck_atom_Å": 2.54, "most_kinetic_energy_of_another_atom_eV": 3.9, "fs": 260, "steps": 71, "drift_in_energy_as_percent_of_the_kick": 0.3}, {"kick_eV": 17.2, "outcome": "no damage: the crystal healed", "farthest_move_of_the_struck_atom_Å": 3.38, "most_kinetic_energy_of_another_atom_eV": 4.6, "fs": 410, "steps": 109, "drift_in_energy_as_percent_of_the_kick": -1.2}, {"kick_eV": 18.8, "outcome": "no damage: the crystal healed", "farthest_move_of_the_struck_atom_Å": 3.49, "most_kinetic_energy_of_another_atom_eV": 4.9, "fs": 614, "steps": 151, "drift_in_energy_as_percent_of_the_kick": -2.1}, {"kick_eV": 20.6, "outcome": "damage with no empty site (atoms between sites or sharing one: 1 Ga and 1 P)", "farthest_move_of_the_struck_atom_Å": 3.54, "most_kinetic_energy_of_another_atom_eV": 5.3, "fs": 1338, "steps": 290, "drift_in_energy_as_percent_of_the_kick": -3.5}, {"kick_eV": 24.8, "outcome": "damage with no empty site (atoms between sites or sharing one: 1 Ga and 1 P)", "farthest_move_of_the_struck_atom_Å": 4.05, "most_kinetic_energy_of_another_atom_eV": 6.1, "fs": 1116, "steps": 266, "drift_in_energy_as_percent_of_the_kick": -3.2}, {"kick_eV": 29.7, "outcome": "damage with no empty site (atoms between sites or sharing one: 1 Ga and 1 P)", "farthest_move_of_the_struck_atom_Å": 3.43, "most_kinetic_energy_of_another_atom_eV": 6.9, "fs": 1432, "steps": 330, "drift_in_energy_as_percent_of_the_kick": -3.2}, {"kick_eV": 35.7, "outcome": "damage with no empty site (atoms on another element's site: 1 Ga and 1 P)", "farthest_move_of_the_struck_atom_Å": 3.15, "most_kinetic_energy_of_another_atom_eV": 11.0, "stored_energy_eV": 3.04, "fs": 1135, "steps": 285, "drift_in_energy_as_percent_of_the_kick": -3.1}, {"kick_eV": 39.1, "outcome": "damage with no empty site (atoms on another element's site: 1 Ga and 1 P)", "farthest_move_of_the_struck_atom_Å": 3.19, "most_kinetic_energy_of_another_atom_eV": 13.8, "stored_energy_eV": 3.04, "fs": 1204, "steps": 311, "drift_in_energy_as_percent_of_the_kick": -3.0}, {"kick_eV": 42.8, "outcome": "damage (empty sites: 1 P; atoms between sites or sharing one: 2 P; atoms on another element's site: 1 Ga)", "farthest_move_of_the_struck_atom_Å": 5.33, "most_kinetic_energy_of_another_atom_eV": 16.8, "stored_energy_eV": 8.7, "fs": 1493, "steps": 367, "drift_in_energy_as_percent_of_the_kick": -2.8}], "course_of_the_weakest_damaging_kick_in_r²SCAN": {"kick_eV": 20.6, "columns": ["fs", "the struck atom's distance from its site, Å", "its kinetic energy, eV", "the cell's potential energy, eV"], "rows": [[4.0, 0.45, 18.99, 1.59], [5.04, 0.56, 17.96, 2.61], [8.38, 0.89, 12.99, 7.26], [12.45, 1.2, 8.62, 9.61], [17.02, 1.47, 9.38, 6.18], [25.97, 1.99, 8.07, 7.33], [38.06, 2.65, 4.08, 11.15], [58.69, 2.89, 0.54, 11.64], [85.79, 2.92, 0.7, 14.41], [130.67, 3.48, 0.05, 16.14], [192.72, 3.35, 0.52, 15.54], [289.4, 2.61, 0.51, 11.19], [436.98, 2.12, 0.05, 13.14], [654.2, 2.47, 0.23, 10.94], [977.69, 2.31, 0.09, 8.44]], "highest_potential_energy": {"eV": 17.17, "as_percent_of_the_kick": 83, "fs": 145.9, "the_struck_atom's_distance_from_its_site_Å": 3.48}, "most_kinetic_energy_of_another_atom": {"element": "Ga", "eV": 5.3, "fs": 20.0}, "closest_approaches_Å": {"Ga–Ga": 2.24, "Ga–P": 1.63, "P–P": 1.79}, "error_of_the_PAW_files_for_two_free_atoms_that_close_as_percent_of_the_kick": {"Ga–P": 2.1, "P–P": -0.4}}, "what_it_leaves_in_r²SCAN": {"kick_eV": 20.6, "the_struck_atom_ends": "between sites, 2.2 Å from its start", "empty_sites": [], "atoms_out_of_place": 2, "those_atoms": [{"atom": "the struck P (number 1)", "moved_Å": 2.22, "nearest_site": "Ga", "from_that_site_Å": 1.21, "neighbours_Å": [["P", 2.22], ["P", 2.22], ["Ga", 2.27], ["Ga", 2.78]]}, {"atom": "another Ga (number 58)", "moved_Å": 1.79, "nearest_site": "P", "from_that_site_Å": 1.16, "neighbours_Å": [["P", 2.27], ["Ga", 2.42], ["Ga", 2.42], ["P", 2.53]]}], "atoms_that_took_a_like_atom's_site": 0, "stored_as_percent_of_the_kick": 21}, "what_the_weakest_kick_that_empties_a_site_leaves_in_r²SCAN": {"kick_eV": 42.8, "the_struck_atom_ends": "sharing a site of Ga with an atom of P, 4.2 Å from its start", "empty_sites": [{"element": "P", "from_the_struck_atom's_site_Å": 0.0}], "atoms_out_of_place": 3, "those_atoms": [{"atom": "the struck P (number 1)", "moved_Å": 4.18, "nearest_site": "Ga", "from_that_site_Å": 0.85, "from_the_nearest_empty_site_or_its_periodic_image_Å": 4.18, "shares_that_site_with_number": 71, "neighbours_Å": [["P", 2.11], ["P", 2.19], ["P", 2.2], ["Ga", 2.54]]}, {"atom": "another P (number 71)", "moved_Å": 2.41, "nearest_site": "Ga", "from_that_site_Å": 1.4, "from_the_nearest_empty_site_or_its_periodic_image_Å": 5.5, "shares_that_site_with_number": 1, "neighbours_Å": [["P", 2.11], ["P", 2.12], ["Ga", 2.42], ["Ga", 2.79]]}, {"atom": "another Ga (number 60)", "moved_Å": 2.38, "nearest_site": "P", "from_that_site_Å": 0.1, "from_the_nearest_empty_site_or_its_periodic_image_Å": 6.72, "neighbours_Å": [["Ga", 2.38], ["P", 2.42], ["Ga", 2.49], ["Ga", 2.52], ["P", 2.54]]}], "atoms_that_took_a_like_atom's_site": 0, "stored_energy_eV": 8.7, "stored_as_percent_of_the_kick": 20}, "energies_by_method": {"about": "Single points in VASP, without spin, on the r²SCAN structures from the kick of 20.6 eV, each less the perfect cell's energy in the same method. They show how far the methods agree on the energies behind the threshold, and aren't thresholds themselves.", "potential_energy_of_its_highest_frame": {"r²SCAN": {"eV": 17.17}, "PBEsol": {"eV": 15.01, "percent_over_r²SCAN": -12.6}, "RPBE": {"eV": 15.61, "percent_over_r²SCAN": -9.1}, "HSE06": {"eV": 17.46, "percent_over_r²SCAN": 1.7}, "with_other_settings": {"r²SCAN on four k-points": {"eV": 17.07, "percent_over_r²SCAN": -0.6}, "r²SCAN at 500 eV, with the PAW files Ga_d_GW, P_h": {"eV": 17.18, "percent_over_r²SCAN": 0.1}}, "the_methods_agree_on_its_sign": true}, "energy_stored_in_the_relaxed_damage": {"r²SCAN": {"eV": 4.3}, "PBEsol": {"eV": 3.72, "percent_over_r²SCAN": -13.3}, "RPBE": {"eV": 3.89, "percent_over_r²SCAN": -9.4}, "HSE06": {"eV": 4.33, "percent_over_r²SCAN": 0.7}, "with_other_settings": {"r²SCAN on four k-points": {"eV": 4.28, "percent_over_r²SCAN": -0.5}, "r²SCAN at 500 eV, with the PAW files Ga_d_GW, P_h": {"eV": 4.38, "percent_over_r²SCAN": 1.9}}, "the_methods_agree_on_its_sign": true}, "spin": "In r²SCAN, a start from parallel moments on the atoms around the damage finds no lower state with spin."}, "projectiles_from_r²SCAN's_threshold_for_any_damage": {"about": "The least energy with which each could hand a free atom of this element 19.7 eV, in one head-on collision. These aren't a real ion's thresholds: it loses energy on its way in and pushes on several atoms at once, but in a compound can hand on more by way of another element's atom.", "ions_eV": {"H": 161.0, "He": 48.6, "B": 25.7, "F": 20.9, "Ar": 20.0, "As": 23.8, "Xe": 31.9}, "electron_keV": 227.0}, "repeats": [{"method": "r²SCAN as above, in steps of 9.5% down to half the threshold, to see whether the search had passed over a window of damage", "kicks_that_left_no_damage_eV": [9.95, 10.9, 11.9, 13.1, 14.3, 15.7, 17.2, 18.8], "kicks_that_left_damage_eV": []}], "doubts": ["Some of these results are doubtful; see the notes after them."], "structures": {"about": "Lengths are in Å, positions are Cartesian, and atoms are counted from 0.", "primitive_cell": {"symbols": ["Ga", "P"], "cell": [[0.0, 2.7334, 2.7334], [2.7334, 0.0, 2.7334], [2.7334, 2.7334, 0.0]], "positions": [[5.4668, 5.4668, 5.4668], [1.3667, 1.3667, 1.3667]]}, "struck_atom_of_the_primitive_cell": 1, "supercell_in_primitive_vectors": [[-5, 2, 2], [-2, 5, -1], [2, 1, -5]], "struck_atom_of_the_supercell": {"number": 1, "starts_at": [15.034, -9.567, -1.367]}, "supercell_after_the_kick_of_20.6_eV": {"symbols": ["Ga", "P", "Ga", "P", "Ga", "P", "Ga", "P", "Ga", "P", "Ga", "P", "Ga", "P", "Ga", "P", "Ga", "P", "Ga", "P", "Ga", "P", "Ga", "P", "Ga", "P", "Ga", "P", "Ga", "P", "Ga", "P", "Ga", "P", "Ga", "P", "Ga", "P", "Ga", "P", "Ga", "P", "Ga", "P", "Ga", "P", "Ga", "P", "Ga", "P", "Ga", "P", "Ga", "P", "Ga", "P", "Ga", "P", "Ga", "P", "Ga", "P", "Ga", "P", "Ga", "P", "Ga", "P", "Ga", "P", "Ga", "P", "Ga", "P", "Ga", "P", "Ga", "P", "Ga", "P", "Ga", "P", "Ga", "P", "Ga", "P", "Ga", "P", "Ga", "P", "Ga", "P", "Ga", "P", "Ga", "P", "Ga", "P", "Ga", "P", "Ga", "P", "Ga", "P", "Ga", "P", "Ga", "P", "Ga", "P", "Ga", "P", "Ga", "P", "Ga", "P", "Ga", "P", "Ga", "P", "Ga", "P", "Ga", "P", "Ga", "P", "Ga", "P", "Ga", "P", "Ga", "P", "Ga", "P", "Ga", "P", "Ga", "P", "Ga", "P", "Ga", "P", "Ga", "P"], "cell": [[10.9336, -8.2002, -8.2002], [10.9336, -8.2002, 8.2002], [-10.9336, -8.2002, 8.2002]], "positions": [[19.16, -5.46, 2.74], [14.39, -11.58, -2.01], [19.12, -8.19, 5.45], [14.97, -12.41, 1.45], [19.07, -10.91, 8.23], [15.03, -15.06, 4.13], [21.85, -8.24, 8.19], [17.74, -12.28, 4.1], [19.13, -13.67, 10.93], [15.03, -17.76, 6.83], [13.67, -2.74, 0.0], [9.52, -6.77, -4.11], [13.67, -5.49, 2.7], [9.62, -9.54, -1.39], [16.41, -2.75, 2.74], [12.23, -6.7, -1.35], [13.66, -8.2, 5.47], [9.62, -12.3, 1.31], [16.4, -5.48, 5.45], [12.29, -9.54, 1.4], [13.69, -10.93, 8.23], [9.56, -15.02, 4.11], [16.39, -8.18, 8.23], [12.31, -12.32, 4.11], [19.15, -5.46, 8.18], [15.03, -9.55, 4.1], [13.65, -13.69, 10.97], [9.55, -17.75, 6.83], [16.37, -10.89, 11.01], [12.3, -15.02, 6.86], [19.15, -8.18, 10.92], [15.04, -12.29, 6.85], [13.68, -16.44, 13.67], [9.55, -20.48, 9.55], [10.93, -2.72, 2.74], [6.84, -6.83, -1.36], [8.24, -8.26, 5.48], [4.1, -12.25, 1.32], [10.94, -5.47, 5.46], [6.86, -9.58, 1.34], [13.67, -2.74, 5.47], [9.57, -6.82, 1.36], [8.25, -10.95, 8.26], [4.12, -14.9, 4.02], [10.96, -8.21, 8.21], [6.88, -12.27, 4.08], [13.67, -5.43, 8.18], [9.6, -9.59, 4.11], [16.42, -2.72, 8.16], [12.3, -6.83, 4.1], [11.08, -10.86, 11.08], [6.75, -15.07, 6.77], [13.65, -8.07, 10.92], [9.57, -12.32, 6.85], [16.42, -5.38, 10.88], [12.31, -9.58, 6.85], [10.98, -13.69, 13.64], [6.68, -17.83, 9.41], [14.23, -9.33, 14.23], [9.52, -15.06, 9.55], [5.56, -5.63, 5.46], [1.36, -9.56, 1.36], [8.21, -2.71, 5.44], [4.11, -6.83, 1.4], [10.93, 0.02, 5.48], [6.78, -4.1, 1.42], [5.49, -8.24, 8.23], [1.35, -12.27, 4.09], [8.25, -5.52, 8.21], [4.12, -9.58, 4.1], [10.93, -2.72, 8.19], [6.9, -6.93, 4.07], [8.22, -8.2, 10.94], [4.11, -12.28, 6.83], [10.92, -5.43, 10.93], [6.87, -9.59, 6.87], [13.67, -2.73, 10.93], [9.6, -6.87, 6.83], [8.23, -10.93, 13.68], [4.04, -15.07, 9.49], [10.92, -8.08, 13.65], [6.84, -12.32, 9.57], [13.66, -5.43, 13.66], [9.64, -9.57, 9.64], [11.01, -10.89, 16.37], [6.82, -15.05, 12.26], [5.35, -0.03, 5.36], [1.39, -4.08, 1.43], [8.17, 2.72, 5.48], [4.08, -1.33, 1.41], [2.72, -5.63, 8.3], [-1.43, -9.57, 4.05], [5.41, -3.11, 8.15], [1.36, -6.89, 4.09], [8.12, -0.01, 8.15], [4.14, -4.19, 4.24], [2.74, -8.25, 10.97], [-1.43, -12.25, 6.85], [5.48, -5.51, 10.99], [1.35, -9.59, 6.81], [8.11, -2.73, 10.86], [4.12, -6.9, 6.85], [10.9, -0.02, 10.91], [6.92, -4.2, 6.77], [5.48, -8.21, 13.68], [1.36, -12.28, 9.58], [8.17, -5.43, 13.67], [4.1, -9.59, 9.59], [10.88, -2.73, 13.64], [6.84, -6.85, 9.57], [8.23, -8.2, 16.39], [4.09, -12.32, 12.29], [10.88, -5.38, 16.41], [6.85, -9.58, 12.3], [8.25, -10.93, 19.1], [4.1, -15.03, 15.04], [5.5, 5.46, 5.47], [1.35, 1.43, 1.33], [2.64, -0.04, 8.09], [-1.31, -4.08, 4.12], [5.45, 2.71, 8.19], [1.51, -1.18, 4.24], [0.0, -5.47, 10.94], [-4.12, -9.53, 6.84], [2.71, -2.72, 10.95], [-1.34, -6.83, 6.82], [5.42, -0.01, 10.86], [1.51, -4.19, 6.87], [2.74, -5.47, 13.69], [-1.38, -9.57, 9.56], [5.45, -2.71, 13.67], [1.32, -6.93, 9.63], [2.74, -8.19, 16.41], [-1.37, -12.31, 12.3], [5.47, -5.47, 16.41], [1.35, -9.57, 12.33], [5.49, -8.24, 19.11], [1.36, -12.28, 15.02], [-0.01, 0.01, 10.95], [-4.09, -4.11, 6.81], [0.01, -2.76, 13.69], [-4.09, -6.81, 9.56], [0.0, -5.46, 16.44], [-4.07, -9.54, 12.28]]}}, "notes_on_the_results": {"doubts": ["At 20.6 eV the total energy drifted by -0.7 eV, or 4% of the kick."]}, "run_times": ["r²SCAN relaxation of the crystal's own cell in VASP (2 atoms): 31 s on 16 vCPUs (AMD EPYC).", "r²SCAN relaxation in VASP (144 atoms): 185 s on 32 vCPUs (AMD EPYC).", "a leg of a r²SCAN trajectory in VASP, 29 runs (144 atoms): 253 to 3,705 s each on 32 vCPUs (AMD EPYC, Intel Xeon).", "r²SCAN relaxation after a trajectory, in VASP, 6 runs (144 atoms): 303 to 466 s each on 32 vCPUs (AMD EPYC, Intel Xeon).", "single points in VASP (r²SCAN, PBEsol, RPBE), 3 runs (144 atoms): 117 to 138 s each on 32 vCPUs (AMD EPYC, Intel Xeon).", "single point in VASP (r²SCAN), 7 runs (144 atoms): 203 to 474 s each on 32 vCPUs (AMD EPYC, Intel Xeon).", "single points in VASP (r²SCAN, HSE06), 3 runs (144 atoms): 1,023 to 1,440 s each on 32 vCPUs (AMD EPYC, Intel Xeon).", "r²SCAN single point in VASP, with Bader's charges by critic2 (144 atoms): 121 s on 32 vCPUs (AMD EPYC)."]}